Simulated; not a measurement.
{"formula": "SrCa3S4", "space_group": "P4/mmm", "property": "band gap", "method": {"name": "HSE06, without phonons or spin–orbit coupling, but for the values that name the coupling", "program": "dft", "known_error": "In our tests on 150 semiconductors to which it gave 1 to 4 eV, HSE06 missed the measured gap by 0.3 eV on average, and was up to about 1 eV too narrow in ionic ones."}, "caution": "The crystal's structure or ground state is in some doubt; see the notes after the results.", "values": {"band_gap_eV": 3.42, "gap_type": "direct", "valence_top_at": "Γ", "conduction_bottom_at": "Γ", "least_direct_gap_eV": 3.42, "band_gap_with_spin_orbit_eV": 3.39}, "structure": {"cell": {"a": 4.1, "c": 11.565}, "sites": [["Sr", "1a", 0, 0, 0], ["Ca", "1b", 0, 0, 0.5], ["Ca", "2h", 0.5, 0.5, 0.2545], ["S", "1c", 0.5, 0.5, 0], ["S", "1d", 0.5, 0.5, 0.5], ["S", "2g", 0, 0, 0.2566]], "relaxed_in": "r²SCAN", "starting_structure": "a calculated one from the Open Quantum Materials Database"}, "ground_state": {"method": "r²SCAN", "program": "dft", "energy_above_hull_meV_per_atom": 21, "band_gap_eV": 2.83, "magnetic_order": "none"}, "notes_on_the_results": {"notes": ["The gap with spin–orbit coupling is HSE06's, less the 0.03 eV that the coupling takes from the gap in r²SCAN on this structure.", "The remaining notes are on the crystal's structure and ground state.", "Another structure of this formula, one from Alexandria in space group Cmmm, lies 6 meV per atom below the crystal."]}, "run_times": {"this_property": ["HSE06 single point with band energies (8 atoms, 50 k-points, bands at 2 k-points): 9 s on 16 vCPUs (AMD EPYC).", "r²SCAN+SOC single point with band energies (8 atoms, 50 k-points, with a search for the band edges over many further k-points): 10 s on 16 vCPUs (AMD EPYC).", "Together these used 5.1 vCPU-minutes.", "Of these, the runs added for a study of the band edges with spin–orbit coupling (methods run: r²SCAN+SOC) used 2.7 vCPU-minutes.", "A calculation may also rest on runs that weren't added for it."]}}